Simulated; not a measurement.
{"formula": "GdCo2In", "space_group": "Pmma", "property": "electric field gradients and quadrupole couplings", "method": {"name": "r²SCAN", "program": "dft", "known_error": "In our tests on 74 crystals, none a known magnet or with a U, 83 quadrupole couplings lay typically 10% from the measured ones, but small ones can be far off, and in four salts with nearly degenerate d orbitals Fe's Mössbauer splittings were mostly 1.6 to 3 times too large."}, "notes": ["The gradients are for atoms at rest. Vzz is the tensor's principal value of largest size. A coupling is the size of eQVzz/h, for the isotope's tabulated quadrupole moment Q (Stone, IAEA, INDC(NDS)-0833, 2021). A site's number counts its element's sites in the structure's order.", "Spin–orbit coupling is left out, which can move the gradients at and beside Gd and In. In our tests it moved some heavy elements' by next to nothing, and Bi's in Bi₂Se₃ by over half.", "The gradient at Gd is less sure than the known error says: in our tests on three metals, Gd's was 0.4 to 1.6 times the measured one.", "The gradients are those of the magnetic state, whose order, uneven filling of the orbitals or slight distortion can give a site a gradient or an asymmetry that the structure's symmetry forbids. Where it makes a site's atoms differ, the largest is given. An NQR line leaves out the hyperfine field of that order, which would split it.", "The remaining notes are on the crystal's structure and ground state.", "r²SCAN puts the magnetic metals Cr, Fe and Co too low in energy beside many of their compounds, so one that has been made can seem unstable, most of all where that element is among its competing phases.", "r²SCAN can give a metal moments that are too large, or that the real one lacks, and can choose the wrong order."], "caution": "Some of these results are doubtful; see the notes after them.", "values": {"sites": {"Gd": {"Vzz_1e21_V_per_m2": 8.71, "asymmetry": 0.74, "isotope": "155Gd", "quadrupole_coupling_size_MHz": 267, "highest_NQR_line_MHz": 145}, "Co1": {"Vzz_1e21_V_per_m2": 5.74, "asymmetry": 0.49, "isotope": "59Co", "quadrupole_coupling_size_MHz": 58.3, "highest_NQR_line_MHz": 12.2}, "Co2": {"Vzz_1e21_V_per_m2": 1.5, "asymmetry": 0.88, "isotope": "59Co", "quadrupole_coupling_size_MHz": 15.2, "highest_NQR_line_MHz": 2.99}, "In": {"Vzz_1e21_V_per_m2": 4.95, "asymmetry": 0.3, "Vzz_axis": "along a", "isotope": "115In", "quadrupole_coupling_size_MHz": 92.5, "highest_NQR_line_MHz": 15.3}}}, "structure": {"cell": {"a": 5.023, "b": 4, "c": 7.334}, "sites": [["Gd", "2e", 0.25, 0, 0.2902], ["Co", "2b", 0, 0.5, 0], ["Co", "2e", 0.25, 0, 0.9185], ["In", "2f", 0.25, 0.5, 0.6503]], "relaxed_in": "r²SCAN", "starting_structure": "a calculated one from the Open Quantum Materials Database"}, "ground_state": {"method": "r²SCAN", "program": "dft", "energy_above_hull_meV_per_atom": 38, "magnetic_order": "antiferromagnetic"}, "notes_on_the_results": {"notes": ["By Löwdin's projections, In's p orbital along the axis of Vzz holds 0.77 electrons, and the two across it 0.85 each on average. These counts move charge from anions to cations, so they compare only between sites with like neighbours, and to about 0.03 electron. In our tests an imbalance of under 0.2 electron followed the gradient poorly.", "At Gd, Co1 and Co2, a coarser mesh of k-points may change the gradient by up to a quarter, or by 0.04 × 10²¹ V/m² where it is small.", "Where the asymmetry is near 1, Vzz's sign and axis say little."]}, "run_times": {"this_property": ["r²SCAN single point with electric field gradients, 2 runs (16 atoms, spin-polarised): 46 s (324 k-points) and 62 s (594 k-points) on 16 vCPUs (AMD EPYC).", "r²SCAN single point (16 atoms, 288 k-points, spin-polarised): 74 s on 16 vCPUs (AMD EPYC).", "Together these used 49 vCPU-minutes."]}}